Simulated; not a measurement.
{"formula": "Ta2Co", "space_group": "I4/mcm", "property": "electron–phonon coupling and superconductivity", "method": {"name": "Harmonic phonons and their coupling to the electrons by linear response in PBEsol, with spin–orbit coupling, and then the isotropic Eliashberg equations, with an assumed μ* of 0.13, the conventional value (arXiv:cond-mat/9604124), which we take at the phonons' root mean square energy", "program": "dft", "known_error": "In our tests on 11 heavy superconductors it gave 0.4 to 3.4 times the measured transition temperatures, and typically 0.8 times."}, "notes": ["The mesh of phonons stands for a supercell 15 Å wide. The electrons' smearing of 0.4 eV, with which the phonons were calculated, can hide a weak charge-density wave. For the sums over the Fermi surface, the phonons and their coupling were interpolated onto a much denser mesh.", "Our own script gets the gap at 0 K, which is Δ and not 2Δ, from the isotropic transition by Mitrović's fit, the coherence length from that gap, and the penetration depth from λ and the plasma energy, as means over directions for a crystal without defects.", "It's in PBEsol since the DFT code's linear response in r²SCAN doesn't take spin–orbit coupling."], "caution": "Some of these results are doubtful; see the notes after them.", "values": {"electron_phonon_coupling_lambda": 0.48, "lambda_by_the_element_that_moves": {"Ta": 0.35, "Co": 0.12}, "three_lowest_branches_share_of_lambda_percent": 29, "most_strongly_coupled_share_of_the_zone_that_gives_half_of_lambda_percent": 46, "superconducting_temperature_K": 0.89, "superconducting_temperature_at_other_mu_star_K": {"0.10": 1.6, "0.16": 0.42}, "superconducting_temperature_anisotropic_K": 1.0, "superconducting_temperature_by_mcmillans_formula_K": 1.0, "superconducting_temperature_by_allen_and_dynes_formula_K": 1.0, "superconducting_gap_meV": 0.14, "london_penetration_depth_nm": 72, "coherence_length_nm": 300, "sommerfeld_coefficient_with_phonon_enhancement_mJ_per_K2_per_mol_of_formula_units": 8.1, "states_of_both_spins_at_fermi_level_per_eV_per_atom": 0.78, "plasma_energy_eV": 3.3, "root_mean_square_fermi_speed_1e6_m_per_s": 0.29, "coupling_weighted_logarithmic_mean_phonon_energy_meV": 16, "coupling_weighted_root_mean_square_phonon_energy_meV": 19, "lambda_times_mean_square_phonon_energy_meV2": 170, "phonon_energy_below_which_half_of_lambda_lies_meV": 14, "highest_phonon_energy_meV": 41}, "measured": ["Measured: superconducting temperature 0.82 K (C16)."], "structure": {"cell": {"a": 6.079, "c": 4.966}, "sites": [["Ta", "8h", 0.1614, 0.6614, 0], ["Co", "4a", 0, 0, 0.25]], "relaxed_in": "r²SCAN", "starting_structure": "a measured one from the Crystallography Open Database"}, "ground_state": {"method": "r²SCAN", "program": "dft", "energy_above_hull_meV_per_atom": 0, "magnetic_order": "none"}, "notes_on_the_results": {"notes": ["The values aren't for the structure given, but for the one to which it relaxes again in PBEsol without spin–orbit coupling, where its volume is 1.6% smaller.", "The anisotropic transition temperature is from equations that let the gap vary over the Fermi surface, and follow the density of states away from the Fermi level. At a quarter of that temperature, the middle 90% of the states at the Fermi level have gaps of 0.113 to 0.182 meV, a spread of 47% of their mean. With a transition under 1 K, that spread is unsure, and isn't among the values.", "With an eighth of the points on the mesh for the Fermi surface, λ comes out 4% lower, and the transition 0.2 K lower. The full mesh's density of states is within 3% of the converged one. The phonons' own mesh wasn't refined. The phonons were calculated directly at none of the wavevectors that would double the primitive cell, so an instability there could be missed."]}, "run_times": {"this_property": ["PBEsol single point, 2 runs (6 atoms): 5 s (5×5×5 k-mesh) and 8 s (10×10×10 k-mesh) on 4 vCPUs (AMD EPYC).", "PBEsol relaxation (6 atoms, 432 k-points, 5 steps): 8 s on 4 vCPUs (AMD EPYC).", "PBEsol+SOC DFPT electron–phonon coupling with its ground state, Boltzmann resistivity and Eliashberg equations (6 atoms, 6×6×6 k-mesh, 3×3×3 q-mesh, 18×18×18 fine k- and q-mesh): 2.0 h on 60 vCPUs (AMD EPYC).", "Together these used 121 vCPU-hours."]}}